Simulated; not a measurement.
{"formula": "C12H13N3O", "space_group": "P-1", "property": "electric field gradients and quadrupole couplings", "method": {"name": "r²SCAN+rVV10", "program": "dft", "known_error": "In our tests on 74 crystals, 83 quadrupole couplings of various elements lay typically 10% from the measured ones, and within 25% four times in five, though small ones can be far off."}, "notes": ["The gradients are for atoms at rest. Vzz is the tensor's principal value of largest size. A coupling is the size of eQVzz/h, for the isotope's tabulated quadrupole moment Q (Stone, IAEA, INDC(NDS)-0833, 2021). A site's number counts its element's sites in the structure's order.", "Our tests had no ²H, and no ¹⁴N in a molecule. Where water or a CH₃, NH₃ or NH₄ group turns, a measured coupling is an average, and can be far smaller.", "The remaining notes are on the crystal's structure and ground state.", "In a crystal of molecules, the gap in r²SCAN+rVV10 was typically 35 to 45% narrower than by G₀W₀ in our tests."], "caution": "Some of these results are doubtful; see the notes after them.", "values": {"sites": {"C1": {"Vzz_1e21_V_per_m2": 0.83, "asymmetry": 0.89}, "C2": {"Vzz_1e21_V_per_m2": -2.87, "asymmetry": 0.52}, "C3": {"Vzz_1e21_V_per_m2": 2.16, "asymmetry": 0.22}, "C4": {"Vzz_1e21_V_per_m2": 3.58, "asymmetry": 0.87}, "C5": {"Vzz_1e21_V_per_m2": -2.39, "asymmetry": 0.44}, "C6": {"Vzz_1e21_V_per_m2": 2.57, "asymmetry": 0.18}, "C7": {"Vzz_1e21_V_per_m2": -2.16, "asymmetry": 0.33}, "C8": {"Vzz_1e21_V_per_m2": 2.59, "asymmetry": 0.34}, "C9": {"Vzz_1e21_V_per_m2": 2.55, "asymmetry": 0.05}, "C10": {"Vzz_1e21_V_per_m2": 2.89, "asymmetry": 0.28}, "C11": {"Vzz_1e21_V_per_m2": 0.78, "asymmetry": 0.38}, "C12": {"Vzz_1e21_V_per_m2": 0.67, "asymmetry": 0.88}, "H1": {"Vzz_1e21_V_per_m2": 2.73, "asymmetry": 0.03, "isotope": "2H", "quadrupole_coupling_size_MHz": 0.189, "highest_NQR_line_MHz": 0.143}, "H2": {"Vzz_1e21_V_per_m2": 2.62, "asymmetry": 0.02, "isotope": "2H", "quadrupole_coupling_size_MHz": 0.181, "highest_NQR_line_MHz": 0.137}, "H3": {"Vzz_1e21_V_per_m2": 2.91, "asymmetry": 0.07, "isotope": "2H", "quadrupole_coupling_size_MHz": 0.201, "highest_NQR_line_MHz": 0.155}, "H4": {"Vzz_1e21_V_per_m2": 2.93, "asymmetry": 0.07, "isotope": "2H", "quadrupole_coupling_size_MHz": 0.202, "highest_NQR_line_MHz": 0.155}, "H5": {"Vzz_1e21_V_per_m2": 2.76, "asymmetry": 0.03, "isotope": "2H", "quadrupole_coupling_size_MHz": 0.191, "highest_NQR_line_MHz": 0.145}, "H6": {"Vzz_1e21_V_per_m2": 2.92, "asymmetry": 0.05, "isotope": "2H", "quadrupole_coupling_size_MHz": 0.202, "highest_NQR_line_MHz": 0.154}, "H7": {"Vzz_1e21_V_per_m2": 2.79, "asymmetry": 0.04, "isotope": "2H", "quadrupole_coupling_size_MHz": 0.193, "highest_NQR_line_MHz": 0.146}, "H8": {"Vzz_1e21_V_per_m2": 2.78, "asymmetry": 0.03, "isotope": "2H", "quadrupole_coupling_size_MHz": 0.192, "highest_NQR_line_MHz": 0.146}, "H9": {"Vzz_1e21_V_per_m2": 2.84, "asymmetry": 0.08, "isotope": "2H", "quadrupole_coupling_size_MHz": 0.196, "highest_NQR_line_MHz": 0.151}, "H10": {"Vzz_1e21_V_per_m2": 2.73, "asymmetry": 0.03, "isotope": "2H", "quadrupole_coupling_size_MHz": 0.189, "highest_NQR_line_MHz": 0.143}, "H11": {"Vzz_1e21_V_per_m2": 2.89, "asymmetry": 0.21, "isotope": "2H", "quadrupole_coupling_size_MHz": 0.2, "highest_NQR_line_MHz": 0.16}, "H12": {"Vzz_1e21_V_per_m2": 2.8, "asymmetry": 0.03, "isotope": "2H", "quadrupole_coupling_size_MHz": 0.193, "highest_NQR_line_MHz": 0.146}, "H13": {"Vzz_1e21_V_per_m2": 2.84, "asymmetry": 0.04, "isotope": "2H", "quadrupole_coupling_size_MHz": 0.196, "highest_NQR_line_MHz": 0.149}, "O": {"Vzz_1e21_V_per_m2": -16.4, "asymmetry": 0.06, "isotope": "17O", "quadrupole_coupling_size_MHz": 10.2, "highest_NQR_line_MHz": 3.05}, "N1": {"Vzz_1e21_V_per_m2": -6.46, "asymmetry": 0.07, "Vzz_axis": "at 89° to its shortest bond (to C)", "isotope": "14N", "quadrupole_coupling_size_MHz": 3.19, "highest_NQR_line_MHz": 2.45}, "N2": {"Vzz_1e21_V_per_m2": -5.69, "asymmetry": 0.95, "Vzz_axis": "at 52° to its shortest bond (to C)", "isotope": "14N", "quadrupole_coupling_size_MHz": 2.81, "highest_NQR_line_MHz": 2.78}, "N3": {"Vzz_1e21_V_per_m2": -8.39, "asymmetry": 0.33, "Vzz_axis": "at 73° to the line to its nearest atom, an H", "isotope": "14N", "quadrupole_coupling_size_MHz": 4.15, "highest_NQR_line_MHz": 3.45}}}, "structure": {"cell": {"a": 6.671, "b": 9.287, "c": 9.562, "alpha": 113.83, "beta": 105.97, "gamma": 90.15}, "sites": [["C", "2i", 0.054, 0.3275, 0.0806], ["C", "2i", 0.058, 0.0287, 0.3194], ["C", "2i", 0.0442, 0.7179, 0.535], ["C", "2i", 0.0617, 0.7686, 0.0938], ["C", "2i", 0.0812, 0.857, 0.6744], ["C", "2i", 0.1315, 0.302, 0.5938], ["C", "2i", 0.199, 0.0436, 0.9133], ["C", "2i", 0.2308, 0.0457, 0.4466], ["C", "2i", 0.2668, 0.1865, 0.5854], ["C", "2i", 0.2865, 0.3066, 0.1286], ["C", "2i", 0.3787, 0.3808, 0.3097], ["C", "2i", 0.4086, 0.3812, 0.0558], ["H", "2i", 0.0381, 0.4523, 0.1091], ["H", "2i", 0.0279, 0.7097, 0.8521], ["H", "2i", 0.1645, 0.4108, 0.7028], ["H", "2i", 0.1462, 0.6262, 0.5268], ["H", "2i", 0.2943, 0.3296, 0.3651], ["H", "2i", 0.3313, 0.9535, 0.4384], ["H", "2i", 0.343, 0.331, 0.9254], ["H", "2i", 0.3724, 0.5086, 0.3561], ["H", "2i", 0.4036, 0.2058, 0.6867], ["H", "2i", 0.4019, 0.5086, 0.103], ["H", "2i", 0.4509, 0.1093, 0.1092], ["H", "2i", 0.4277, 0.6413, 0.9162], ["H", "2i", 0.4568, 0.638, 0.6573], ["O", "2i", 0.2167, 0.7334, 0.1691], ["N", "2i", 0.0199, 0.0923, 0.8359], ["N", "2i", 0.2411, 0.9059, 0.8201], ["N", "2i", 0.3021, 0.1345, 0.0681]], "relaxed_in": "r²SCAN+rVV10", "starting_structure": "a measured one from the Crystallography Open Database"}, "ground_state": {"method": "r²SCAN+rVV10", "program": "dft", "energy_above_hull_meV_per_atom": 144, "magnetic_order": "none"}, "notes_on_the_results": {"notes": ["By Löwdin's projections, N1's p orbital along the axis of Vzz holds 1.52 electrons, and the two across it 1.20 each on average; N2's p orbital along the axis of Vzz holds 1.54 electrons, and the two across it 1.23 each on average; N3's p orbital along the axis of Vzz holds 1.64 electrons, and the two across it 1.22 each on average. These counts move charge from anions to cations, so they compare only between sites with like neighbours, and to about 0.03 electron. In our tests such counts followed large changes of a gradient, but not always those of about 10%.", "Where the asymmetry is near 1, Vzz's sign and axis say little.", "The remaining notes are on the crystal's structure and ground state.", "Its volume ends 7% smaller than in the measured structure from which it began. The calculation leaves out thermal and zero-point expansion."]}, "run_times": {"this_property": ["r²SCAN+rVV10 single point with electric field gradients (58 atoms, 80 k-points): 22 s on 16 vCPUs (AMD EPYC).", "r²SCAN+rVV10 single point (58 atoms, 80 k-points): 39 s on 16 vCPUs (AMD EPYC).", "Together these used 16 vCPU-minutes."]}}